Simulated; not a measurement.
{"formula": "MoBr2Cl", "space_group": "Pmmn", "property": "magnetic ground state among collinear orders", "method": {"name": "r²SCAN+U+rVV10 (U = 2.7 eV on Mo)", "program": "dft", "known_error": "On oxides and halides with a U in our tests, it told rightly whether a magnet has a net moment or is an antiferromagnet in 158 of 184, missed measured ordered moments by 0.3 μB on average, and gave an order to 10 of 11 that really have none. Its competing phases and elements may have used any of our builds. Put on one zero, their energies agreed within 0.13 meV per atom in nine of ten, but about one magnetic run in fifty ended in another state."}, "notes": ["The moments are spins alone, and a site's is that within a sphere whose radius is about 0.4 of its atom's shortest bond. That holds only a third to three quarters of a 4d or 5d ion's spin."], "caution": "Some of these results are doubtful; see the notes after them.", "values": {"magnetic_order": "antiferromagnetic", "kind_of_order_is_decided_in_this_method": true, "net_moment_μB_per_formula_unit": 0.0, "site_moments_μB": {"Mo": [2.12, -2.12]}, "list_of_orders": [{"order": "the ground state's order (spins opposed in all of the Mo–Mo pairs at 3.14 Å, all at 3.20 Å, none at 6.38 Å, none at 6.48 Å and all at 7.20 Å)", "energy_meV_per_magnetic_atom": -169}, {"order": "spins opposed in all of the Mo–Mo pairs at 3.14 Å, all at 3.20 Å, half at 6.38 Å, 1/4 at 6.48 Å and all at 7.20 Å", "energy_meV_per_magnetic_atom": -169}, {"order": "spins opposed in all of the Mo–Mo pairs at 3.14 Å, all at 3.20 Å, all at 6.38 Å, half at 6.48 Å and none at 7.20 Å", "energy_meV_per_magnetic_atom": -169}, {"order": "spins opposed in all of the Mo–Mo pairs at 3.14 Å, all at 3.20 Å, none at 6.38 Å, all at 6.48 Å and none at 7.20 Å", "energy_meV_per_magnetic_atom": -169}, {"order": "parallel spins", "energy_meV_per_magnetic_atom": 0}]}, "structure": {"origin_choice": 2, "cell": {"a": 6.347, "b": 11.121, "c": 6.475}, "sites": [["Mo", "4f", -0.0023, 0.25, 0.2422], ["Br", "2a", 0.25, 0.25, 0.9219], ["Br", "2b", 0.25, 0.75, 0.4345], ["Br", "4e", 0.25, 0.0879, 0.398], ["Cl", "4e", 0.25, 0.6, 0.9039]], "relaxed_in": "r²SCAN+U+rVV10 (U = 2.7 eV on Mo)", "starting_structure": "a calculated one, made by putting other elements into a structure from the Materials Project or the Crystallography Open Database and relaxing it with the learned potential PET-OMat"}, "ground_state": {"method": "r²SCAN+U+rVV10", "program": "dft", "energy_above_hull_meV_per_atom": 38}, "notes_on_the_results": {"notes": ["By their coarse meshes of k-points, the list's energies can be several meV off.", "The crystal's relaxation moved far from the starting structure.", "Spins are opposed in all of the Mo–Mo pairs at 3.14 Å and in all at 3.20 Å. The spins form alternating (100) layers, 3.2 Å apart.", "This is the lowest state found from 32 collinear starts. The list's distances and energies, per Mo, are from rougher runs with fewer k-points, on one structure close to the final one. With the two compared states relaxed and with the full k-points, this state lies 133 meV per Mo below parallel spins. The list leaves out further states, from −169 up.", "A U works against bonds between atoms of Mo or W, and favours moments in their place. In our tests the U stretched the Mo–Mo pairs of four halides 0.6 to 0.7 Å beyond their measured lengths, which r²SCAN alone missed by 0.2 to 0.3. It stretched two other crystals' by 0.2, and left several as they were. In this crystal, atoms of Mo or W have moments, and their polyhedra share edges or faces. Not all such neighbours really bond. But if these do, their moments, their couplings and the gap may be false, and a form with shorter bonds may be more stable.", "The gap in r²SCAN+U+rVV10 may be too narrow, but a U on Mo or W can also open a gap in a crystal that is really a metal."]}}